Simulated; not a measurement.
{"formula": "MoMn2PtN", "space_group": "P4/mmm", "property": "Bader charges", "method": {"name": "r²SCAN, with Bader's analysis of the density", "program": "our DFT code", "known_error": "In our tests on over 100 crystals, our DFT code's and VASP's mean charges of an element differed by 0.01 e in the median, and by about 0.3 e at most, in perchlorates, where our DFT code's match a calculation with all the electrons."}, "notes": ["A Bader charge is not an oxidation state: in a salt it's usually smaller, and in an alloy it also counts how the atoms share the space.", "Our own script averages the atoms' charges, and gives any maximum of the density on a bond between two like atoms of a non-metal or metalloid to those atoms.", "Electrons between the atoms, as in an electride, count as an atom's unless the density has a maximum there.", "The values leave out spin–orbit coupling.", "The remaining notes are on the crystal's structure and ground state.", "r²SCAN can give a metal moments that are too large, or that the real one lacks, and can choose the wrong order.", "r²SCAN's large moments on Mn made several metals' volumes over 5% too large in our tests."], "caution": "The crystal's structure or ground state is in some doubt; see the notes after the results.", "values": {"mean_charges_e": {"Mo": 1.09, "Mn": 0.99, "Pt": -1.42, "N": -1.64}, "mean_basin_volumes_Å3": {"Mo": 13.4, "Mn": 10.1, "Pt": 22.0, "N": 9.0}}, "structure": {"cell": {"a": 3.976, "c": 4.085}, "sites": [["Mo", "1a", 0, 0, 0], ["Mn", "2e", 0, 0.5, 0.5], ["Pt", "1c", 0.5, 0.5, 0], ["N", "1b", 0, 0, 0.5]], "relaxed_in": "r²SCAN", "starting_structure": "a calculated one from the Alexandria database"}, "ground_state": {"method": "r²SCAN", "program": "our DFT code", "energy_above_hull_meV_per_atom": 139, "magnetic_order": "antiferromagnetic", "kind_of_order_is_decided_in_this_method": false}, "notes_on_the_results": {"notes": ["The remaining notes are on the crystal's structure and ground state.", "The magnetic order is undecided, since the lowest states are too close to rank with confidence.", "Against the structure on which the magnetic orders were first compared, the lowest one's relaxation strains the crystal by up to 2.0%."]}, "run_times": {"this_property": ["Our DFT code, r²SCAN single point with Bader charges (5 atoms, 1,296 k-points, spin-polarised): 67 s on 4 vCPUs (Intel Xeon)."]}}